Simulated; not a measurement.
{"formula": "Mo3Co3N", "space_group": "Fd-3m", "property": "magnetic moments under pressure", "method": {"name": "r²SCAN, from cells of slightly less and more volume with the shape and atoms relaxed, at 0 K", "program": "dft", "known_error": "In our tests of r²SCAN on three strongly magnetic metals, the net moment's fall with pressure was within 12% of the measured one in two of them, but three times too small in YFe₂, and in 29 crystals whose d ln m/d ln V was 1 or more, another meta-GGA found no magnetic order in half, and typically differed by a factor of two in the rest."}, "notes": ["The remaining notes are on the crystal's structure and ground state.", "r²SCAN can give a metal moments that are too large, or that the real one lacks, and can choose the wrong order.", "r²SCAN puts the magnetic metals Cr, Fe and Co too low in energy beside many of their compounds, so this crystal's energy above the hull may be too high."], "caution": "Some of these results are doubtful; see the notes after them.", "structure": {"origin_choice": 2, "cell": {"a": 11.014}, "sites": [["Mo", "48f", 0.429, 0.125, 0.125], ["Co", "16c", 0, 0, 0], ["Co", "32e", 0.2051, 0.2051, 0.2051], ["N", "16d", 0.5, 0.5, 0.5]], "relaxed_in": "r²SCAN", "starting_structure": "a calculated one from the Materials Project"}, "values": {"log_moment_slope_with_log_volume": null, "hydrostatic_bulk_modulus_GPa": 258}, "measured": ["Measured: bulk modulus 350 GPa (powder, X-ray diffraction in a diamond anvil cell)."], "ground_state": {"method": "r²SCAN", "program": "dft", "energy_above_hull_meV_per_atom": 12, "magnetic_order": "ferromagnetic"}, "notes_on_the_results": {"notes": ["With 2% less and more volume (steps of 0.02 in ln V), and the shape and atoms relaxed, in the same magnetic order, the pressure changes by +5.06 and −5.27 GPa, which is a bulk modulus of 258 GPa.", "The integral of the spin density's size, which is 0.99 μB per atom, changes by −5.65% when squeezed and by +1.72% when stretched. Those make no single slope, as where the spin state changes. The squeezed side alone gives a d ln m/d ln V of 2.82 and the stretched side 0.86, and neither counts as a result."]}, "run_times": {"this_property": ["r²SCAN relaxation in a fixed cell, 3 runs (28 atoms, 7×7×7 k-mesh, spin-polarised): from 46 s (2 steps) to 85 s (5 steps) on 16 vCPUs (AMD EPYC), summing to 3.1 min."]}}